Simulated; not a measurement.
{"formula": "SrPtGeO6", "space_group": "P-31c", "property": "effective masses", "method": {"name": "r²SCAN without spin–orbit coupling or phonons, as the bare bands' conductivity masses, averaged over each edge's carriers at 300 K", "program": "The DFT code and BoltzTraP2 26.3.1", "known_error": "We have no test on magnets or on bands as narrow as its electrons', whose masses depend strongly on the functional, and whose real carriers often hop as small polarons."}, "notes": ["A carrier's mass is the harmonic mean over directions.", "The distance to the next band is the least at one k-point, among the states within 0.1 eV of the edge.", "The moments are held in their order, which a real crystal may have lost at 300 K. Another order, even of nearly the same energy, can halve or double a heavy mass.", "Values are capped at 50 mₑ. A heavier mass is only rough, and the interpolation's noise can make it far too light.", "Coordinates of k are in the reciprocal axes of the conventional cell.", "The remaining notes are on the crystal's structure and ground state.", "With spin–orbit coupling a gap in r²SCAN is usually too narrow, so it needn't be nearer the real one than the gap without.", "The magnetic orders were compared without spin–orbit coupling, which is strong on Pt, and can change which is lowest.", "r²SCAN can choose the wrong magnetic order, or give one to a crystal that really has none."], "caution": "Some of these results are doubtful; see the notes after them.", "structure": {"cell": {"a": 5.089, "c": 10.868}, "sites": [["Sr", "2b", 0, 0, 0], ["Pt", "2c", "1/3", "2/3", 0.25], ["Ge", "2d", "2/3", "1/3", 0.25], ["O", "12i", 0.0082, 0.3753, 0.6532]], "relaxed_in": "r²SCAN", "starting_structure": "a calculated one from the Alexandria database"}, "values": {"electron_mass_mₑ": 13, "electron_masses_by_direction_mₑ": {"in the ab plane": 8.5, "along c": "over 50"}, "electron_density_of_states_mass_mₑ": 23, "effective_density_of_conduction_states_at_300_K_per_cm3": 2.7e+21, "conduction_bottom_at": "near k = (0.18, 0.06, 0)", "distance_to_the_next_conduction_band_of_its_spin_eV": 0.0, "hole_mass_mₑ": 1.6, "hole_masses_by_direction_mₑ": {"in the ab plane": 1.0, "along c": "over 50"}, "hole_density_of_states_mass_mₑ": 3.7, "effective_density_of_valence_states_at_300_K_per_cm3": 1.8e+20, "valence_top_at": "near k = (0.67, −0.33, 0.1)", "distance_to_the_next_valence_band_of_its_spin_eV": 0.27}, "ground_state": {"method": "r²SCAN", "program": "dft", "energy_above_hull_meV_per_atom": 89, "magnetic_order": "antiferromagnetic"}, "notes_on_the_results": {"notes": ["Spin–orbit coupling, which is left out, takes much of r²SCAN's gap, so the real masses may be far from these, and even several times lighter.", "Electrons, whose edge lies at a point near k = (0.18, 0.06, 0): 8.47 mₑ in the ab plane and 390 along c, with a harmonic mean of 12.6. Their density-of-states mass, with all bands and valleys, is 22.7 mₑ. At the edge's own wavevector, the next band of its spin lies 0.19 eV higher. Among the states within 0.1 eV of the edge, that vertical distance falls to zero.", "Holes, whose edge lies at a point near k = (0.67, −0.33, 0.1): 1.03 mₑ in the ab plane and 570 along c, with a harmonic mean of 1.55. Their density-of-states mass, with all bands and valleys, is 3.71 mₑ. At the edge's own wavevector, the next band of its spin lies 0.39 eV lower. Among the states within 0.1 eV of the edge, that vertical distance falls to about 0.27 eV.", "HSE06 puts the conduction bottom near k = (0.33, 0.33, 0.47), so the electrons' masses may differ from these.", "HSE06 puts the valence top near k = (0.33, 0.33, 0.47), so the holes' masses may differ from these.", "The gap of these bands, 0.20 eV, is well under HSE06's, 0.45, but HSE06 can overstate the gaps of such compounds, so either may be the nearer.", "The real crystal may be a metal, without these band edges.", "The remaining notes are on the crystal's structure and ground state.", "Without a U, the gap in r²SCAN of a compound with moments on an open d shell can be several times too narrow.", "By the formula's charges, its Pt has four 5d electrons, and in an octahedron spin–orbit coupling usually leaves such an ion with no moment (J = 0). So the real crystal may well have no moments on Pt, and no order of them. In our tests K₂OsBr₆ and Ba₂YIrO₆ kept their moments even with the coupling, though both are really non-magnetic (Warzanowski et al., doi:10.1103/PhysRevB.108.125120, 2023; and Hammerath et al., arXiv:1707.06027, 2017)."]}, "run_times": {"this_property": ["r²SCAN single point with band energies, 6 runs (18 atoms, 256 k-points, spin-polarised): from 19 s (bands at 2 k-points) to 82 s (bands at 320 k-points) on 16 vCPUs (AMD EPYC), summing to 4.7 min.", "BoltzTraP2, band interpolation and Boltzmann transport (18 atoms, 10 bands, 304 irreducible k-points): 11 s on 4 vCPUs (AMD EPYC).", "Together these used 75 vCPU-minutes."]}}